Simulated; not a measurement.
{"formula": "Ca4PdN2", "space_group": "Cmcm", "property": "band gap under pressure", "method": {"name": "r²SCAN, from cells of slightly less and more volume with the shape and atoms relaxed, at 0 K", "program": "dft", "known_error": "In our tests of r²SCAN on nine mostly stiff crystals without moments, the gap's dE/d ln V was on average 1.0 eV from the measured one and its dE/dP 7 meV per GPa, though a soft crystal's error per GPa can be many times that."}, "caution": "Some of these results are doubtful; see the notes after them.", "values": {"gap_slope_with_pressure_meV_per_GPa": 9.2, "gap_slope_with_log_volume_eV": -0.61, "least_direct_gap_slope_with_log_volume_eV": -0.64, "hydrostatic_bulk_modulus_GPa": 66.1}, "structure": {"cell": {"a": 3.675, "b": 12.082, "c": 12.311}, "sites": [["Ca", "4a", 0, 0, 0], ["Ca", "4c", 0, 0.4398, 0.25], ["Ca", "8f", 0, 0.2617, 0.5999], ["Pd", "4c", 0, 0.1223, 0.25], ["N", "8f", 0, 0.3637, 0.0697]], "relaxed_in": "r²SCAN", "starting_structure": "a calculated one from the Alexandria database"}, "ground_state": {"method": "r²SCAN", "program": "dft", "energy_above_hull_meV_per_atom": 66, "band_gap_eV": 0.73, "magnetic_order": "none"}, "notes_on_the_results": {"notes": ["With 2% less and more volume (steps of 0.02 in ln V), and the shape and atoms relaxed, the pressure changes by +1.38 and −1.27 GPa, which is a bulk modulus of 66.1 GPa. Each 1% of volume changes a by 0.33%, b by 0.33% and c by 0.34%.", "The r²SCAN gap changes by +11 meV when squeezed and by −13 meV when stretched, so dE/d ln V is −0.61 eV and dE/dP is 9.2 meV per GPa.", "The least direct gap changes by +13 meV when squeezed and by −12 meV when stretched, so its dE/d ln V is −0.64 eV and its dE/dP is 9.6 meV per GPa.", "A slope of under 1 eV in the volume is within the method's error, so even its sign is unsure.", "The remaining notes are on the crystal's structure and ground state.", "At its size, the gap in r²SCAN is typically 20 to 40% too narrow, by our tests, and can be under half the real one."]}, "run_times": {"this_property": ["r²SCAN relaxation in a fixed cell, 6 runs (14 atoms, 180 k-points): from 10 s (1 step) to 16 s (4 steps) on 16 vCPUs (AMD EPYC), summing to 85 s.", "r²SCAN single point with band energies, 3 runs (14 atoms, 80 k-points): from 18 s (bands at 34 k-points) to 20 s (bands at 35 k-points) on 4 vCPUs (AMD EPYC), summing to 56 s.", "Together these used 26 vCPU-minutes."]}}